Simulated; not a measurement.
{"formula": "Li2AlO(BO3)", "space_group": "P2_1/c", "property": "band gap", "method": {"name": "HSE06, without phonons or spin–orbit coupling, but for the values that name the coupling", "program": "dft"}, "notes": ["Coordinates of k are in the reciprocal axes of the conventional cell."], "values": {"band_gap_eV": 6.85, "gap_type": "indirect", "valence_top_at": "zone-boundary point k = (0.5, 0.5, 0)", "conduction_bottom_at": "Γ", "least_direct_gap_eV": 6.9, "least_direct_gap_at": "Γ", "band_gap_with_spin_orbit_eV": 6.85}, "structure": {"cell": {"a": 6.282, "b": 5.049, "c": 10.27, "beta": 95.79}, "sites": [["Li", "4e", 0.1061, 0.1368, 0.2882], ["Li", "4e", 0.2257, 0.1714, 0.5721], ["Al", "4e", 0.4988, 0.6489, 0.658], ["B", "4e", 0.2013, 0.6773, 0.4409], ["O", "4e", 0.0505, 0.7022, 0.8598], ["O", "4e", 0.2642, 0.087, 0.9206], ["O", "4e", 0.3026, 0.6942, 0.0495], ["O", "4e", 0.3992, 0.1441, 0.2157]], "relaxed_in": "r²SCAN", "starting_structure": "a measured one from the Crystallography Open Database"}, "ground_state": {"method": "r²SCAN", "program": "dft", "energy_above_hull_meV_per_atom": 13, "band_gap_eV": 5.67, "magnetic_order": "none"}, "notes_on_the_results": {"notes": ["Spin–orbit coupling doesn't change the gap in r²SCAN on this structure, and so is taken not to change HSE06's."], "on_the_method": {"known_error": "In our tests on 19 crystals other than halides to which it gave over 6 eV, HSE06 missed the measured gap, mostly an edge of absorption, by 0.65 eV on average, and was usually too narrow."}}, "run_times": {"this_property": ["HSE06 single point with band energies (32 atoms, 18 k-points, bands at 6 k-points): 20 s on 16 vCPUs (AMD EPYC).", "r²SCAN+SOC single point with band energies (32 atoms, 32 k-points, with a search for the band edges over many further k-points): 18 s on 16 vCPUs (AMD EPYC).", "Together these used 10 vCPU-minutes.", "Of these, the runs added for a study of the band edges with spin–orbit coupling (methods run: r²SCAN+SOC) used 4.8 vCPU-minutes.", "A calculation may also rest on runs that weren't added for it."]}}